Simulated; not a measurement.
{"formula": "KBiSnS3", "space_group": "P2_1/m", "property": "spin–orbit splittings at the band edges", "method": {"name": "r²SCAN with spin–orbit coupling", "program": "dft", "known_error": "In our tests on 11 semiconductors with no atom heavier than tellurium, r²SCAN's split-off energies were typically 5% under the measured ones (in Carrier and Wei, arXiv:cond-mat/0403409), while its gaps are usually too narrow, and its spin splittings have had only one test against measurement (Sakano et al., arXiv:1205.3005)."}, "notes": ["The bands, and so the gap, were made self-consistent with spin–orbit coupling, with no atom moved.", "The crystal has an inversion, which with time reversal keeps every level twofold, so no band's spins are split.", "Coordinates of k are in the reciprocal axes of the conventional cell.", "The remaining notes are on the crystal's structure and ground state.", "Without spin–orbit coupling, the gap in r²SCAN+rVV10 of a compound of Pb, Bi or Po can be far wider than the real one, as it is in PbTe and Bi₂Te₃.", "With spin–orbit coupling a gap in r²SCAN+rVV10 is usually too narrow, so it needn't be nearer the real one than the gap without."], "caution": "The crystal's structure or ground state is in some doubt; see the notes after the results.", "values": {"r²SCAN_gap_without_the_coupling_eV": 1.58, "r²SCAN_gap_with_the_coupling_eV": 1.21, "valence_top_at": "near k = (0.5, 0.08, 0)", "conduction_bottom_at": "zone-boundary point k = (0, 0, 0.5)", "valence_spin_splitting_meV": 0, "valence_spin_splitting_coefficient_α_eV_Å": 0, "conduction_spin_splitting_meV": 0, "conduction_spin_splitting_coefficient_α_eV_Å": 0}, "structure": {"cell": {"a": 7.549, "b": 3.987, "c": 11.629, "beta": 106.46}, "sites": [["K", "2e", 0.079, 0.25, 0.18], ["Bi", "2e", 0.5667, 0.25, 0.1509], ["Sn", "2e", 0.3012, 0.25, 0.5435], ["S", "2e", 0.254, 0.25, 0.95], ["S", "2e", 0.5846, 0.25, 0.7362], ["S", "2e", 0.8516, 0.25, 0.3722]], "relaxed_in": "r²SCAN+rVV10", "starting_structure": "a calculated one from the Alexandria database"}, "ground_state": {"method": "r²SCAN+rVV10", "program": "dft", "energy_above_hull_meV_per_atom": 43, "magnetic_order": "none"}, "notes_on_the_results": {"notes": ["Without the coupling, neither edge is a threefold level that lies clear of the other bands, so no split-off energy is given.", "The remaining notes are on the crystal's structure and ground state.", "The crystal's relaxation moved far from the starting structure."]}, "run_times": {"this_property": ["r²SCAN single point, 2 runs (12 atoms): 9 s (24 k-points) and 20 s (120 k-points) on 4 vCPUs (Intel Xeon).", "r²SCAN single point with band energies (12 atoms, 24 k-points, bands at 89 k-points): 13 s on 16 vCPUs (Intel Xeon).", "r²SCAN single point with band energies, 2 runs (12 atoms, 24 k-points): 17 s (bands at 34 k-points) and 24 s (bands at 48 k-points) on 4 vCPUs (Intel Xeon).", "r²SCAN+SOC single point with band energies (12 atoms, 24 k-points, with a search for the band edges over many further k-points): 28 s on 16 vCPUs (Intel Xeon).", "Together these used 16 vCPU-minutes."]}}